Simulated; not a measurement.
{"formula": "K2S3O6", "space_group": "Pnma", "property": "effective masses", "method": {"name": "r²SCAN without spin–orbit coupling or phonons, as the bare bands' conductivity masses, averaged over each edge's carriers at 300 K", "program": "The DFT code and BoltzTraP2 26.3.1"}, "notes": ["A carrier's mass is the harmonic mean over directions.", "The distance to the next band is the least at one k-point, among the states within 0.1 eV of the edge.", "Values are capped at 50 mₑ. A heavier mass is only rough, and the interpolation's noise can make it far too light.", "The remaining notes are on the crystal's structure and ground state.", "The gap in r²SCAN is typically 20 to 30% too narrow, by our tests."], "caution": "Some of these results are doubtful; see the notes after them.", "values": {"electron_mass_mₑ": 5.4, "electron_masses_by_direction_mₑ": {"along b": 2.4, "along a": 14, "along c": 14}, "electron_density_of_states_mass_mₑ": 5.3, "effective_density_of_conduction_states_at_300_K_per_cm3": 3.1e+20, "conduction_bottom_at": "Γ", "distance_to_the_next_conduction_band_eV": 0.0, "hole_mass_mₑ": 6.0, "hole_masses_by_direction_mₑ": {"along b": 2.2, "along c": 27, "along a": "over 50"}, "hole_density_of_states_mass_mₑ": 6.8, "effective_density_of_valence_states_at_300_K_per_cm3": 4.5e+20, "valence_top_at": "Γ", "distance_to_the_next_valence_band_eV": 0.0}, "structure": {"cell": {"a": 9.818, "b": 5.726, "c": 13.676}, "sites": [["K", "4c", 0.1316, 0.25, 0.0907], ["K", "4c", 0.1769, 0.25, 0.7608], ["S", "4c", 0.031, 0.25, 0.3219], ["S", "4c", 0.0926, 0.25, 0.4703], ["S", "4c", 0.305, 0.25, 0.4699], ["O", "4c", 0.3255, 0.25, 0.576], ["O", "4c", 0.3836, 0.25, 0.1648], ["O", "8d", 0.0826, 0.0376, 0.2764], ["O", "8d", 0.1448, 0.5381, 0.9228]], "relaxed_in": "r²SCAN", "starting_structure": "a calculated one from the Materials Project"}, "ground_state": {"method": "r²SCAN", "program": "dft", "energy_above_hull_meV_per_atom": 41, "magnetic_order": "none"}, "notes_on_the_results": {"notes": ["Holes, whose edge lies at Γ: 2.23 mₑ along b, 27.4 along c and 52 along a, with a harmonic mean of 5.96. Their density-of-states mass, with all bands and valleys, is 6.81 mₑ. At the edge's own wavevector, the next band lies 0.05 eV lower. Among the states within 0.1 eV of the edge, that vertical distance falls to zero."], "on_the_method": {"known_error": "We have no test on bands as narrow as its electrons' and holes', whose masses depend strongly on the functional, and whose real carriers often hop as small polarons."}}, "run_times": {"this_property": ["r²SCAN single point with band energies, 5 runs (44 atoms, 16 k-points): from 24 s (bands at 22 k-points) to 2.9 min (bands at 320 k-points) on 16 vCPUs (Intel Xeon), summing to 7.1 min.", "r²SCAN single point with band energies (44 atoms, 16 k-points, bands at 1 k-point): 39 s on 4 vCPUs (Intel Xeon).", "BoltzTraP2, band interpolation and Boltzmann transport (44 atoms, 8 bands, 130 irreducible k-points): 2 s on 4 vCPUs (Intel Xeon).", "Together these used 1.9 vCPU-hours."]}}